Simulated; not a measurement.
{"formula": "Bi2Pd(SeO3)4", "space_group": "P2_1/c", "property": "orbital make-up of the electronic states", "method": {"name": "r²SCAN, with Löwdin's projections of the states", "program": "our DFT code", "known_error": "In our tests on 61 crystals, our DFT code and VASP agreed within 0.05 eV on a centre and 1 point on a share nine times in ten, but another choice of orbitals often changes a share by 10 to 60% of itself, and typically moves a centre by 0.1 eV, or by 0.3 for an early metal's d and 0.7 for a metal's p."}, "notes": ["Our DFT code projects the states on free atoms' orbitals, made orthogonal by Löwdin's method, and our own script averages over energy, so counts and shares are approximate.", "A shell's centre is the mean energy of the middle 80% of its filled states, over all its element's atoms, and its marks are the means around their 10% and 90% points. Its count includes its share of the bonds, so a formally empty shell has one too.", "What a shell has below the lowest energy that is counted, as in the 2s bands of N, O and F, is left out, so its count can be short.", "Energies are from the valence-band top, and states are counted down to −12 eV, or −17 for Bi 6s. A shell may have gaps between its marks, so its centre is a mean and needn't be a level. Weight in a distant band can pull a mark far out, and the centre too.", "The shares of the highest filled and the lowest empty state are means over any states that are degenerate with them. Those within 0.3 eV can differ, since a flatter band nearby can outweigh that state.", "The rest of the states lies in shells that aren't named, such as most elements' outer s, or in no orbital, as between the atoms. Most metals' empty p shells aren't projected on, so their neighbours' counts and shares take in part of that weight.", "These states are calculated without spin–orbit coupling, which would split Bi 6p and Se 4p."], "structure": {"cell": {"a": 10.84, "b": 7.235, "c": 8.133, "beta": 109.7}, "sites": [["Bi", "4e", 0.4063, 0.122, 0.2563], ["Pd", "2a", 0, 0, 0], ["Se", "4e", 0.135, 0.1703, 0.3876], ["Se", "4e", 0.3151, 0.6738, 0.3633], ["O", "4e", 0.0647, 0.119, 0.8201], ["O", "4e", 0.1557, 0.0984, 0.194], ["O", "4e", 0.2963, 0.2178, 0.4802], ["O", "4e", 0.3257, 0.6166, 0.5698], ["O", "4e", 0.4078, 0.5151, 0.3044], ["O", "4e", 0.427, 0.6445, 0.9194]], "relaxed_in": "r²SCAN", "starting_structure": "a calculated one from the Materials Project"}, "values": {"filled_shells": {"Bi 6s": {"electrons_per_atom": 1.9, "centre_eV": -8.52, "lower_mark_eV": -11.8, "upper_mark_eV": -1.6}, "Bi 6p": {"electrons_per_atom": 1.2, "centre_eV": -4.47, "lower_mark_eV": -7.5, "upper_mark_eV": -1.9}, "Pd 4d": {"electrons_per_atom": 8.6, "centre_eV": -1.33, "lower_mark_eV": -5.0, "upper_mark_eV": -0.1}, "Se 4p": {"electrons_per_atom": 2.1, "centre_eV": -5.31, "lower_mark_eV": -7.1, "upper_mark_eV": -1.8}, "O 2p": {"electrons_per_atom": 4.9, "centre_eV": -3.34, "lower_mark_eV": -6.9, "upper_mark_eV": -1.1}}, "shares_within_0.3_eV_of_the_valence_band_top_percent": {"Pd 4d": 62, "O 2p": 31, "Se 4p": 2, "the rest": 5}, "shares_within_0.3_eV_of_the_conduction_band_bottom_percent": {"Pd 4d": 49, "O 2p": 32, "Se 4p": 5, "Bi 6p": 4, "the rest": 10}, "shares_of_the_highest_filled_state_percent": {"Pd 4d": 58, "O 2p": 36, "Se 4p": 2, "the rest": 4}, "shares_of_the_lowest_empty_state_percent": {"Pd 4d": 50, "O 2p": 32, "Se 4p": 5, "Bi 6p": 3, "the rest": 11}}, "ground_state": {"method": "r²SCAN", "program": "our DFT code", "energy_above_hull_meV_per_atom": 0, "magnetic_order": "none"}, "notes_on_the_results": {"notes": ["The remaining notes are on the crystal's structure and ground state.", "Without spin–orbit coupling, a wide gap in r²SCAN of an oxide of Bi is typically within about 10% of the measured edge of absorption."]}, "run_times": {"this_property": ["Our DFT code, r²SCAN single point with density of states (38 atoms, 48 k-points, 384-point k-mesh for the density of states): 2.3 min on 16 vCPUs (AMD EPYC)."]}}